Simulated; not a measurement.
{"material": "amorphous SiO₂/largely crystalline HfO₂ with an oxide layer of 75% Ti and 25% C", "family": "dipole layers between amorphous silica and largely crystalline hafnia", "design": {"dopant": "Ti", "codopant": "C", "share": 25}, "added_cations_1e14_per_cm2": {"C": 1.81, "Ti": 5.44}, "method": "Learned potentials made this structure. NEP89 quenched the two films, and PET-MAD relaxed them, and then, with every mass set to 25 u, melted the middle of the stack at 5000 K, held it at 3200 K for 4.5 ps, cooled it to 1400 K in 9 ps and then to 100 K, and relaxed it. r²SCAN at 500 eV (PAW, Γ point, dipole correction) then relaxed it for up to 12 steps, towards 0.12 eV/Å. Atoms tagged 0 stayed where the potentials put them, and those tagged 2 moved as one body. The undoped stacks' and crystalline oxides' values were calculated beforehand in the DFT code, with the same PAW files. A threshold shift is the vacuum step of a blank, which is the same stack with a layer of HfO₂, less this stack's. In trials with C alone, no chain of bonds joined the silica to the hafnia in 12 of 16 cells. The shift of such a cell is that of two separate faces with the oxide between them, and not of a bonded gate stack. About half of the carbon was free CO₂.", "check_against_measurements": "This method missed its check: for six elements, differences between mean shifts were 0.32 V off, where 0.25 was allowed and predicting no change gives 0.44. That supports a large change's direction, and not its size. The other quantities are unchecked. No measured shift was compared for C. Measured with Ti alone, in other stacks: about +0.25 V for 1 nm of its oxide (Maeng et al., Applied Physics Letters 96, 082905, 2010).", "limits": "There is no silicon channel, gate metal or fixed charge, and the layer was put at the interface by hand. The potentials have no explicit long-range electrostatics. PET-MAD's energies favour large dipoles more than r²SCAN's do, so it probably exaggerates differences between layers. The slab's free faces can set its gap. The melt's height is fixed by an assumed volume for each oxide, which the added thickness mostly repeats.", "note": "This is one small glass. Its step scatters from glass to glass by 0.6 to 1.2 V, depending on the layer, so only the mean of many is a prediction. A state's shares are as the DFT code divides it among the atoms, and another division would give other shares.", "zero_of_the_shifts": "The blank only adds HfO₂ to HfO₂, which should shift nothing, yet its vacuum step lies 0.26 ± 0.05 V from that of the stack with no layer, for an unknown cause. So the zero of these shifts is unsure by about that much, and those from the blank were mostly more negative than the measured ones. This layer's mean shift is negative from the blank and positive from the stack with no layer, so the calculation doesn't show which way it moves a threshold.", "threshold_shift_of_all_cells_V": {"mean": -0.143, "standard_error": 0.059, "cells": 124, "mean_from_the_stack_with_no_layer": 0.131}, "r2SCAN": {"vacuum_step_hafnia_less_silica_eV": -1.278, "slab_gap_eV": 3.268, "highest_filled_state_shares": {"Si": 0.0, "O": 0.95, "Hf": 0.05, "C": 0.0, "Ti": 0.0}, "lowest_empty_state_shares": {"Si": 0.03, "O": 0.18, "Hf": 0.0, "C": 0.0, "Ti": 0.79}, "threshold_shift_V": -0.575, "largest_force_left_eV_per_angstrom": 0.517, "dopants": {"C": {"effective_coordination_number": 2.0, "oxygen_bond_angstrom": 1.159, "share_of_its_oxygens_on_Si": 0.0, "share_of_its_oxygens_on_Hf": 0.0}, "Ti": {"effective_coordination_number": 5.03, "oxygen_bond_angstrom": 1.938, "share_of_its_oxygens_on_Si": 0.37, "share_of_its_oxygens_on_Hf": 0.59}}, "Si_O_Si_bridges": 43, "oxygens_on_one_Si": 10, "O_O_bonds": 0}, "structure_from_the_learned_potentials": {"cell_angstrom": [10.5, 10.5, 29.0], "elements": "Si Si Si O O O O O Si O O O O O O O O O Si O Si O O O Si O O O O O Si O Si O O Si Si O Si Si Si O O O Si O O O Si O O Si O Si Si O O O O O O O O Si O O O Si Si O Si Si Hf O O Hf Hf O Hf O O O O O O Hf O Hf O Hf Hf O O Hf Hf O O O O Hf O O Hf O O O O Hf Hf Hf O Hf O O O O O Hf O O O O O Hf O Hf Hf O Hf O O O Hf O Hf O O O O O Hf O O O O O O O C O Ti O Ti O Ti C O Ti Ti O O Ti O O O O O O", "tags": "101000110010010110110100101010110101100011110110011011010001100101011000122122212221121222221212122211121121112211112121112121221111222221211121111111111111111111111111", "positions_angstrom": [[4.678, 8.062, 11.329], [5.356, 6.507, 5.774], [5.508, 1.628, 9.111], [4.18, 5.397, 5.613], [1.628, 4.806, 5.542], [1.114, 8.47, 7.708], [4.576, 2.415, 10.162], [7.732, 0.779, 18.027], [8.049, 5.33, 5.986], [6.78, 2.412, 8.439], [8.328, 3.162, 11.627], [6.089, 2.103, 5.922], [2.906, 4.525, 7.838], [2.4, 1.747, 12.696], [0.042, 10.028, 5.91], [1.848, 3.33, 9.68], [4.742, 6.602, 12.112], [6.75, 5.894, 5.181], [2.818, 5.61, 9.042], [5.732, 9.131, 11.979], [1.043, 8.726, 6.116], [5.266, 7.951, 9.807], [2.514, 9.02, 5.557], [9.442, 9.755, 8.242], [0.879, 2.014, 9.286], [4.476, 9.098, 7.46], [3.101, 8.551, 11.391], [7.927, 3.803, 6.495], [1.056, 1.126, 14.884], [8.487, 1.21, 6.691], [9.398, 3.888, 10.634], [9.994, 2.551, 9.922], [0.017, 8.71, 8.866], [10.385, 4.805, 11.572], [3.513, 2.834, 5.901], [1.07, 0.929, 13.186], [8.564, 1.781, 12.489], [0.571, 7.324, 5.456], [4.574, 1.642, 6.274], [4.758, 7.742, 8.294], [1.152, 2.708, 15.658], [10.166, 1.527, 12.676], [6.012, 0.35, 9.982], [1.688, 3.612, 14.436], [0.358, 5.767, 5.895], [1.87, 1.066, 10.195], [0.779, 9.254, 10.168], [5.62, 6.753, 7.357], [9.351, 6.058, 8.421], [1.445, 6.0, 9.838], [8.892, 4.888, 9.457], [4.083, 9.208, 5.88], [3.848, 5.113, 10.206], [0.997, 5.967, 11.408], [9.804, 0.37, 7.114], [9.638, 7.405, 9.239], [4.896, 7.964, 5.155], [0.142, 5.61, 7.516], [4.504, 1.344, 7.878], [3.846, 3.758, 12.392], [2.295, 5.688, 12.318], [0.369, 1.413, 7.818], [4.37, 0.25, 5.456], [3.782, 5.291, 11.825], [9.456, 5.36, 5.16], [0.615, 7.461, 11.918], [3.315, 7.041, 8.461], [1.476, 8.807, 11.558], [6.31, 0.12, 11.57], [8.207, 6.273, 7.307], [3.06, 4.377, 6.214], [7.349, 2.369, 6.903], [6.322, 7.583, 18.419], [9.87, 5.22, 23.789], [6.373, 8.027, 23.844], [8.196, 10.187, 19.734], [1.123, 9.178, 23.413], [9.872, 10.47, 23.79], [8.12, 3.928, 23.418], [10.314, 2.874, 16.518], [1.122, 7.708, 22.022], [1.12, 5.184, 21.831], [2.87, 5.221, 23.784], [1.102, 2.818, 18.765], [8.058, 3.257, 18.246], [2.872, 1.345, 22.314], [2.944, 1.083, 20.167], [8.123, 9.177, 23.417], [6.368, 2.778, 23.845], [6.37, 1.341, 22.32], [1.121, 3.928, 23.412], [8.119, 2.457, 22.031], [7.824, 2.016, 13.906], [2.872, 6.594, 22.314], [9.868, 7.401, 18.668], [4.63, 10.434, 21.832], [6.406, 1.15, 20.182], [2.872, 8.031, 23.84], [4.627, 5.185, 21.833], [4.622, 3.928, 23.415], [4.96, 3.331, 18.268], [2.904, 6.312, 20.19], [2.806, 7.428, 18.552], [8.122, 7.707, 22.028], [6.332, 9.1, 19.776], [8.266, 8.695, 18.137], [8.12, 5.181, 21.834], [1.049, 10.002, 16.406], [7.915, 9.924, 16.491], [3.119, 2.275, 18.378], [4.624, 7.709, 22.026], [9.869, 1.342, 22.317], [1.022, 8.552, 17.915], [8.114, 6.177, 18.335], [9.954, 9.011, 19.948], [6.335, 6.382, 20.177], [8.12, 10.432, 21.835], [4.566, 10.086, 16.378], [6.371, 5.218, 23.791], [9.771, 1.121, 20.15], [2.774, 6.436, 16.16], [9.681, 9.531, 15.726], [1.12, 10.434, 21.83], [1.076, 10.324, 19.568], [9.874, 8.03, 23.84], [4.478, 10.12, 19.722], [4.625, 9.178, 23.415], [1.119, 2.457, 22.023], [1.128, 4.695, 19.79], [2.696, 8.989, 19.916], [9.731, 3.86, 19.798], [9.836, 6.27, 20.262], [6.373, 6.592, 22.318], [4.622, 2.459, 22.025], [9.87, 6.593, 22.316], [6.372, 10.468, 23.793], [2.873, 10.471, 23.783], [10.368, 0.529, 17.884], [2.869, 2.78, 23.838], [6.259, 8.691, 16.553], [4.775, 4.927, 19.714], [1.055, 6.086, 18.329], [9.872, 2.78, 23.842], [4.087, 1.119, 14.858], [5.145, 3.34, 14.564], [4.646, 6.298, 18.218], [6.399, 0.457, 15.571], [7.906, 0.431, 11.8], [7.801, 6.826, 13.055], [6.55, 3.838, 20.052], [9.847, 2.335, 18.33], [0.826, 6.712, 14.937], [6.016, 1.754, 14.264], [7.762, 6.295, 12.028], [6.499, 2.356, 18.733], [1.803, 6.56, 15.524], [2.285, 0.385, 17.86], [2.954, 2.48, 10.894], [8.145, 4.847, 19.719], [4.373, 8.771, 18.113], [2.584, 2.697, 16.46], [3.436, 2.766, 14.22], [7.841, 7.357, 14.087], [3.017, 3.855, 19.763], [1.221, 9.875, 12.765], [5.572, 1.158, 12.577], [4.833, 0.85, 18.048], [2.833, 9.299, 15.776]]}, "structure_after_r2SCAN": {"cell_angstrom": [10.5, 10.5, 29.0], "elements": "Si Si Si O O O O O Si O O O O O O O O O Si O Si O O O Si O O O O O Si O Si O O Si Si O Si Si Si O O O Si O O O Si O O Si O Si Si O O O O O O O O Si O O O Si Si O Si Si Hf O O Hf Hf O Hf O O O O O O Hf O Hf O Hf Hf O O Hf Hf O O O O Hf O O Hf O O O O Hf Hf Hf O Hf O O O O O Hf O O O O O Hf O Hf Hf O Hf O O O Hf O Hf O O O O O Hf O O O O O O O C O Ti O Ti O Ti C O Ti Ti O O Ti O O O O O O", "tags": "101000110010010110110100101010110101100011110110011011010001100101011000122122212221121222221212122211121121112211112121112121221111222221211121111111111111111111111111", "positions_angstrom": [[4.681, 8.049, 11.311], [5.356, 6.507, 5.774], [5.506, 1.639, 9.098], [4.18, 5.397, 5.613], [1.628, 4.806, 5.542], [1.114, 8.47, 7.708], [4.612, 2.473, 10.135], [7.905, 0.488, 17.611], [8.049, 5.33, 5.986], [6.78, 2.412, 8.439], [8.309, 3.155, 11.598], [6.089, 2.103, 5.922], [2.906, 4.525, 7.838], [2.401, 1.751, 12.576], [0.042, 10.028, 5.91], [1.841, 3.341, 9.653], [4.767, 6.6, 12.101], [6.75, 5.894, 5.181], [2.816, 5.611, 9.038], [5.698, 9.152, 11.965], [1.043, 8.726, 6.116], [5.288, 7.933, 9.8], [2.514, 9.02, 5.557], [9.442, 9.755, 8.242], [0.88, 2.025, 9.266], [4.476, 9.098, 7.46], [3.105, 8.519, 11.34], [7.927, 3.803, 6.495], [1.078, 1.079, 14.716], [8.487, 1.21, 6.691], [9.394, 3.885, 10.625], [9.995, 2.558, 9.904], [0.017, 8.71, 8.866], [10.378, 4.798, 11.569], [3.513, 2.834, 5.901], [1.072, 0.929, 13.036], [8.547, 1.755, 12.427], [0.571, 7.324, 5.456], [4.574, 1.642, 6.274], [4.758, 7.742, 8.294], [1.119, 2.663, 15.44], [10.153, 1.498, 12.552], [5.973, 0.326, 9.93], [1.6, 3.587, 14.222], [0.358, 5.767, 5.895], [1.895, 1.077, 10.136], [0.779, 9.258, 10.16], [5.62, 6.753, 7.357], [9.351, 6.058, 8.421], [1.443, 5.993, 9.834], [8.885, 4.896, 9.462], [4.083, 9.208, 5.88], [3.846, 5.115, 10.2], [1.0, 5.951, 11.405], [9.804, 0.37, 7.114], [9.644, 7.404, 9.236], [4.896, 7.964, 5.155], [0.142, 5.61, 7.516], [4.504, 1.344, 7.878], [3.88, 3.766, 12.379], [2.31, 5.685, 12.306], [0.369, 1.413, 7.818], [4.37, 0.25, 5.456], [3.801, 5.29, 11.82], [9.456, 5.36, 5.16], [0.623, 7.447, 11.912], [3.315, 7.041, 8.461], [1.492, 8.775, 11.524], [6.286, 0.123, 11.51], [8.207, 6.273, 7.307], [3.06, 4.377, 6.214], [7.349, 2.369, 6.903], [6.4, 7.307, 17.96], [9.955, 4.916, 23.375], [6.458, 7.723, 23.431], [8.256, 9.883, 19.315], [1.208, 8.874, 23.0], [9.957, 10.166, 23.376], [8.206, 3.623, 23.004], [10.292, 2.787, 16.302], [1.207, 7.404, 21.609], [1.205, 4.88, 21.417], [2.955, 4.916, 23.371], [1.223, 2.566, 18.439], [8.127, 2.994, 17.92], [2.957, 1.04, 21.901], [2.982, 0.772, 19.721], [8.209, 8.873, 23.004], [6.454, 2.473, 23.432], [6.456, 1.037, 21.906], [1.206, 3.624, 22.999], [8.204, 2.152, 21.618], [7.833, 1.941, 13.863], [2.957, 6.29, 21.901], [9.957, 7.12, 18.227], [4.715, 10.129, 21.418], [6.556, 0.839, 19.796], [2.958, 7.726, 23.426], [4.712, 4.88, 21.419], [4.707, 3.624, 23.002], [5.057, 3.107, 17.85], [2.974, 6.026, 19.778], [2.89, 7.162, 18.155], [8.207, 7.403, 21.615], [6.412, 8.797, 19.347], [8.354, 8.411, 17.705], [8.206, 4.877, 21.421], [1.143, 9.763, 15.979], [7.905, 9.628, 16.045], [3.256, 2.029, 18.001], [4.709, 7.404, 21.613], [9.954, 1.038, 21.904], [1.141, 8.335, 17.529], [8.201, 5.885, 17.917], [10.037, 8.721, 19.531], [6.445, 6.063, 19.752], [8.206, 10.128, 21.422], [4.436, 9.893, 16.041], [6.456, 4.914, 23.378], [9.84, 0.822, 19.745], [2.805, 6.082, 15.604], [9.756, 9.376, 15.402], [1.205, 10.129, 21.417], [1.153, 9.991, 19.192], [9.96, 7.725, 23.427], [4.574, 9.837, 19.327], [4.71, 8.874, 23.002], [1.204, 2.153, 21.61], [1.238, 4.439, 19.384], [2.784, 8.704, 19.525], [9.831, 3.59, 19.437], [9.941, 6.006, 19.826], [6.458, 6.287, 21.905], [4.707, 2.154, 21.612], [9.956, 6.289, 21.903], [6.457, 10.164, 23.38], [2.958, 10.166, 23.37], [10.714, 0.346, 17.538], [2.955, 2.476, 23.425], [6.298, 8.382, 16.177], [4.862, 4.659, 19.303], [1.164, 5.829, 17.895], [9.957, 2.475, 23.429], [4.039, 1.065, 14.675], [5.141, 3.276, 14.561], [4.705, 6.045, 17.81], [6.327, 0.248, 15.314], [7.889, 0.404, 11.728], [7.912, 7.695, 12.878], [6.603, 3.531, 19.687], [9.949, 2.092, 18.059], [0.629, 6.419, 14.877], [6.009, 1.699, 14.187], [8.012, 7.113, 11.887], [6.572, 2.067, 18.368], [1.712, 6.224, 15.217], [2.686, 0.122, 17.183], [2.97, 2.509, 10.844], [8.2, 4.562, 19.303], [4.427, 8.522, 17.717], [2.602, 2.699, 16.178], [3.428, 2.748, 14.173], [7.802, 8.272, 13.881], [3.131, 3.572, 19.414], [1.237, 9.86, 12.707], [5.567, 1.206, 12.473], [5.011, 0.651, 17.787], [2.871, 8.978, 15.243]]}, "run_times": ["melt and quench of 2 cells with the learned potential PET-MAD, 64 runs (168 atoms): 2,254 to 6,858 s each on 4 vCPUs (AMD EPYC, Intel Xeon).", "r²SCAN relaxation, 124 runs (168 atoms): 97 to 1,110 s each on 16 vCPUs (AMD EPYC, Intel Xeon).", "HSE06 single point, 4 runs (168 atoms): 434 to 783 s each on 16 vCPUs (AMD EPYC, Intel Xeon)."]}